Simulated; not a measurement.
{"formula": "TmRh3B", "space_group": "Pm-3m", "property": "optical response and colour of a metal", "method": {"name": "r²SCAN", "program": "our DFT code", "known_error": "In our tests on 21 metals, its reflectance near 633 nm missed the measured one by 4 percentage points in the median, but by 19 to 28 in copper, TiN and AuAl₂, and in an earlier test by 38 in VN."}, "notes": ["The spectrum is that of independent particles, without local fields or spin–orbit coupling. The free electrons' damping isn't calculated, but taken as 0.1 eV. The transitions between bands are smeared by 0.1 eV, and their lifetimes, which would smooth peaks and dips, are left out.", "A reflectance is a flat surface's at normal incidence, and the colour is that of its mirror reflection in daylight. They and ε are means over polarisations. The film is free-standing and has that mean ε, and the sunlight is AM1.5G. The sphere is far smaller than the wavelength, and a value for a range is a mean over photon energy.", "These are the figures of the magnetic order that is given, and can change much with that order. The plasma energy and colour can be far off if the moments are false. The 4f electrons of Tm are held in the core, so every transition from or to them is missing.", "The lowest plasmon is taken as the first energy at which ε₁ rises through zero with an ε₂ under 2, or under 5 if that zero is sharp. The strongest peak of energy loss can lie far higher. Over 8 eV ε₁ often grazes zero, so the plasmon can be many eV wide, and another zero could have counted. Its energy hasn't been tested against measurement.", "The remaining notes are on the crystal's structure and ground state.", "Tm is calculated as trivalent, with its 4f electrons held in the core, so their moment and levels are left out. Its PAW file is pslibrary's, regenerated with an added f projector that was set by agreement with VASP."], "caution": "The crystal's structure or ground state is in some doubt; see the notes after the results.", "values": {"unscreened_plasma_energy_of_free_electrons_eV": 3.66, "lowest_plasmon_eV": 13.69, "interband_onset_eV": null, "reflectance_percent": {"450 nm": 63, "550 nm": 53, "633 nm": 54, "650 nm": 54}, "permittivity_at_633_nm": {"ε1": 14, "ε2": 27}, "interband_ε2": {"0.5 eV": 18, "0.75 eV": 13, "1 eV": 14, "1.25 eV": 16, "1.5 eV": 15, "2 eV": 27, "3 eV": 14, "5 eV": 9.5}, "colour_CIELAB": {"L*": 79, "a*": 3, "b*": -7, "C*": 8}, "sunlight_absorbed_by_an_opaque_piece_percent": 48, "daylight_through_a_10_nm_film_percent": 16, "absorption_of_a_small_sphere_in_water_um2_per_um3": {"400 to 700 nm": 10, "700 to 1350 nm": 3.6}, "mean_interband_ε2_from_800_to_2500_nm": 15}, "structure": {"cell": {"a": 4.145}, "sites": [["Tm", "1a", 0, 0, 0], ["Rh", "3c", 0, 0.5, 0.5], ["B", "1b", 0.5, 0.5, 0.5]], "relaxed_in": "r²SCAN", "starting_structure": "a measured one from the Crystallography Open Database"}, "ground_state": {"method": "r²SCAN", "program": "our DFT code", "energy_above_hull_meV_per_atom": 0, "magnetic_order_without_4f_moments": "ferromagnetic", "kind_of_order_is_decided_in_this_method": false}, "notes_on_the_results": {"notes": ["The mean ε₁ first rises through zero at 0.75 eV, but with an ε₂ of 16 that is too damped to count as a plasmon. The lowest zero that is sharp, or has little loss, is the plasmon at 13.69 eV.", "Up to 8 eV, the mean ε₂ of the transitions between bands has local peaks of 32 at 2.6 eV, 10 at 5.1 eV and 10 at 5.8 eV. It is already over 1 at 0.3 eV, the lowest energy that is looked at, so no onset is given. A clear window, in which it stays under 1 just above the plasmon, is looked for only where the plasmon lies under 5 eV.", "The absorption of a small sphere of it in water has no strong, clear peak between 0.5 and 5 eV, but rises to 45 μm² per μm³ by 5 eV. The sphere's plasmon needs ε₁ near −3.5 and a small ε₂.", "The remaining notes are on the crystal's structure and ground state.", "The magnetic order is undecided, since the lowest states are too close to rank with confidence. DFT often gives a metal weak moments, outside its 4f shells, that the real one lacks, so this one's may not be real."]}, "run_times": {"this_property": ["Our DFT code, r²SCAN single point with independent-particle optics (5 atoms, 1,372 k-points, 43 empty bands, spin-polarised): 2.8 min on 4 vCPUs (AMD EPYC)."]}}